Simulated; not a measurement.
{"formula": "Ti5TaC4", "space_group": "C2/m", "property": "relaxed structure and formation energy", "method": {"name": "r²SCAN", "program": "dft", "known_error": "On alloys and other crystals with few anions or none in our tests, it missed measured formation enthalpies by 0.05 eV per atom and volumes by 1.5% on average. Its competing phases and elements may have used any of our builds. Put on one zero, their energies agreed within 0.13 meV per atom in nine of ten, but about one magnetic run in fifty ended in another state."}, "notes": ["A learned potential took the relaxation's first steps, and DFT finished it. No distortion of lower symmetry was looked for, except any that an order of spins or orbitals brings, so the crystal may be unstable against one.", "The values with spin–orbit coupling rest on a further run, with no atom moved and the spins started along c. All the others leave it out.", "The hull is built from a list of measured and predicted phases of these elements, in the same method. Most of those were relaxed by a learned potential and then loosely by DFT, which in a few left the potential's cell as it was.", "In our tests the cohesive energies of 22 transition metals missed by 0.4 eV per atom on average, and a compound carries its elements' errors in proportion.", "The states at the Fermi level are averaged over about 0.1 eV.", "A label such as Ti1 counts that element's sites, in the structure's order.", "The formation energy is relative to ω-Ti (lower in r²SCAN than its usual form), bcc Ta and graphite.", "Our list of phases has no other structure of this formula, so none was compared."], "caution": "Some of these results are doubtful; see the notes after them.", "values": {"formation_energy_eV_per_atom": -0.824, "energy_above_hull_meV_per_atom": 67, "cohesive_energy_eV_per_atom": 7.01, "band_gap_eV": 0.0, "states_at_fermi_level_per_eV_per_atom": 0.4, "unenhanced_sommerfeld_coefficient_mJ_per_K2_per_mol_of_atoms": 0.94, "density_g_per_cm3": 6.34, "volume_Å3_per_atom": 12.26, "magnetic_order": "antiferromagnetic", "kind_of_order_is_decided_in_this_method": true, "net_moment_μB_per_formula_unit": 0.0, "formation_energy_with_spin_orbit_eV_per_atom": -0.822, "band_gap_with_spin_orbit_eV": 0.0, "states_at_fermi_level_with_spin_orbit_per_eV_per_atom": 0.4, "dimensions_of_bonding": 3, "is_polar": false, "nearest_neighbours_Å": {"Ti–C": 2.1, "Ta–C": 2.2}, "neighbours": {"Ti1": "4 C at 2.16 Å, 10 Ti (4 at 3.07, 2 at 3.10 and 4 at 3.14 Å) and 2 Ta at 3.08 Å", "Ti2": "3 C (2 at 2.10 and 1 at 2.11 Å), 10 Ti at 2.89 to 3.28 Å and 2 Ta at 3.00 Å", "Ti3": "4 C (1 at 2.11, 2 at 2.14 and 1 at 2.17 Å), 10 Ti at 2.89 to 3.28 Å and 2 Ta at 3.01 Å", "Ta": "6 C (2 at 2.20 and 4 at 2.22 Å), 10 Ti (4 at 3.00, 4 at 3.01 and 2 at 3.08 Å) and 2 Ta at 3.10 Å [TaC₆ octahedron]", "C1": "5 Ti (2 at 2.10, 1 at 2.11 and 2 at 2.14 Å) and 1 Ta at 2.20 Å", "C2": "4 Ti (1 at 2.11, 2 at 2.16 and 1 at 2.17 Å) and 2 Ta at 2.22 Å"}, "lowest_mixture_of_other_formulas": [{"formula": "Ti3C2", "space_group": "Fddd", "share_of_atoms": 0.75, "formation_energy_eV_per_atom": -0.903, "structure_is_from": "Alexandria"}, {"formula": "TiTa2C2", "space_group": "R-3m", "share_of_atoms": 0.25, "formation_energy_eV_per_atom": -0.853, "structure_is_from": "our own calculations"}], "energy_above_that_mixture_meV_per_atom": 67}, "structure": {"cell": {"a": 13.271, "b": 3.101, "c": 6.17, "beta": 105.03}, "sites": [["Ti", "2a", 0, 0, 0], ["Ti", "4i", 0.3318, 0, 0.1785], ["Ti", "4i", 0.335, 0, 0.648], ["Ta", "2c", 0, 0, 0.5], ["C", "4i", 0.1715, 0, 0.5933], ["C", "4i", 0.496, 0, 0.2411]], "relaxed_in": "r²SCAN", "before_relaxation": {"source": "a calculated one from the Alexandria database", "space_group": "C2/m", "cell": {"a": 13.344, "b": 3.115, "c": 6.156, "beta": 104.7}, "sites": [["Ti", "2a", 0, 0, 0], ["Ti", "4i", 0.3339, 0, 0.1768], ["Ti", "4i", 0.3346, 0, 0.6472], ["Ta", "2c", 0, 0, 0.5], ["C", "4i", 0.1717, 0, 0.5954], ["C", "4i", 0.4973, 0, 0.2413]]}}, "notes_on_the_results": {"notes": ["Through its 4 C, Ti1 shares edges with 2 Ti and 2 Ta, and corners with 8 Ti (Ti–C–Ti 91 to 95°) and 4 Ta. Through its 3 C, Ti2 shares edges with 1 Ti and 2 Ta, and corners with 9 Ti (Ti–C–Ti 95 to 176°). Through its 4 C, Ti3 shares edges with 3 Ti and 2 Ta, and corners with 9 Ti (Ti–C–Ti 91 to 176°) and 1 Ta. Through its 6 C, Ta shares edges with 10 Ti and 2 Ta, and corners with 6 Ti.", "Only some starts reach its moments, and DFT often gives such a metal moments that the real one lacks, so this one's may not be real."]}, "run_times": {"relaxation_and_ground_state": ["The learned potential PET-MAD, first guess at the structure, which DFT may not use (10 atoms): 12 s on 4 vCPUs (Intel Xeon).", "r²SCAN single point, 18 runs: from 9 s (10 atoms, 80 k-points, spin-polarised) to 10 min (20 atoms, 144 k-points, spin-polarised, light settings) on 4 vCPUs, summing to 28 min.", "r²SCAN relaxation, 2 runs (10 atoms): 63 s (756 k-points, 3 steps) and 77 s (288 k-points, spin-polarised, 5 steps) on 4 vCPUs.", "r²SCAN relaxation (20 atoms, 432 k-points, spin-polarised, 5 steps): 3.9 min on 16 vCPUs (Intel Xeon).", "r²SCAN single point with band energies (20 atoms, 432 k-points, bands at 277 k-points, spin-polarised): 47 s on 16 vCPUs (AMD EPYC).", "r²SCAN single point with density of states (20 atoms, 96 k-points, 768-point k-mesh for the density of states, spin-polarised): 36 s on 16 vCPUs (Intel Xeon).", "r²SCAN+SOC single point with density of states (20 atoms, 96 k-points, 768-point k-mesh for the density of states): 32 s on one H100 GPU.", "Together these used 3.4 vCPU-hours and 32 s of an H100."]}}